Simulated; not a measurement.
{"formula": "PtVS2", "space_group": "P6_3/mmc", "property": "plasma frequency and Fermi velocity", "method": {"name": "r²SCAN", "program": "The DFT code and BoltzTraP2 26.3.1", "known_error": "In our tests on 28 metals, its plasma frequencies missed the measured ones by 13% in the median and were mostly too high, most of all in the magnets Fe and FeSn, at 1.7 and 2.6 times the measured."}, "notes": ["BoltzTraP2 interpolated the bands from 364 irreducible k-points. The sums over the Fermi surface are at 300 K, without spin–orbit coupling. The plasma frequency is Drude's, unscreened. All electrons are taken to have one mean free path λ, which isn't calculated. Correlations that make electrons heavier are left out."], "structure": {"cell": {"a": 3.097, "c": 14.944}, "sites": [["Pt", "2a", 0, 0, 0], ["V", "2c", "1/3", "2/3", 0.25], ["S", "4e", 0, 0, 0.1522]], "relaxed_in": "r²SCAN", "starting_structure": "a calculated one from the Alexandria database"}, "values": {"plasma_frequency_eV": 3.72, "rms_fermi_velocity_1e5_m_per_s": 5.2, "resistivity_times_mean_free_path_1e-16_ohm_m2": 20.3, "lowest_plasma_frequency_eV": 1.56, "highest_plasma_frequency_eV": 4.42, "resistivity_times_mean_free_path_along_best_axis_1e-16_ohm_m2": 14.8, "resistivity_times_mean_free_path_along_worst_axis_1e-16_ohm_m2": 79.5}, "ground_state": {"method": "r²SCAN", "program": "dft", "energy_above_hull_meV_per_atom": 128, "magnetic_order": "none"}, "notes_on_the_results": {"notes": ["The plasma frequency is 4.42 eV in the ab plane and 1.56 along c, with a root mean square of 3.72. On their own k-mesh, these sums have 0.30 states per eV and atom at the Fermi level.", "The resistivity times λ is 14.8 × 10⁻¹⁶ Ω m² in the ab plane and 79.5 along c, with a harmonic mean of 20.3."]}, "run_times": {"this_property": ["r²SCAN single point with band energies, 2 runs (8 atoms, 507 k-points): 14 s (bands at 81 k-points) and 15 s (bands at 144 k-points) on 4 vCPUs (AMD EPYC).", "r²SCAN single point with band energies, 3 runs (8 atoms, 507 k-points): from 7 s (bands at 364 k-points) to 12 s (bands at 320 k-points) on 16 vCPUs (AMD EPYC), summing to 28 s.", "BoltzTraP2, band interpolation and Boltzmann transport, 3 runs (8 atoms, 4 bands): from 7 s (364 irreducible k-points) to 10 s (144 irreducible k-points) on 4 vCPUs (AMD EPYC), summing to 25 s.", "Together these used 11 vCPU-minutes."]}}